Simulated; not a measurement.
{"formula": "BeGeAs2", "space_group": "I-42d", "property": "point defect", "of": {"defect": "As on Ge's site"}, "method": {"name": "HSE06 supercell at one k-point, with the atoms held where r²SCAN left them after a search in PBEsol, and corrected for its size", "program": "VASP 6.6.1, with our DFT code for the band gap and the permittivities, our DFT code for the step to the valence-band top, and pydefect 0.10.1 for the correction", "known_error": "This sort of defect wasn't checked systematically, but donors' levels deeper than 0.1 eV were 0.3 eV from measured ones on average, and anion vacancies' 0.5 eV. Any check of this hybrid's levels against measurement, here or in the notes, used r²SCAN's step from the supercell's highest filled level to the valence-band top. None was repeated with the hybrid's own step, which is used here. That step is calculated in our DFT code, and is taken to be the same in VASP."}, "notes": ["Charges from +1 to −1 were calculated, in a supercell of 48 atoms whose images lie 10.1 Å apart. There, at one mean-value k-point, away from Γ, VASP relaxed eight defect structures with PBEsol, and then, with r²SCAN, the best at each charge that the defect held. A relaxation stops, often at its first step in the second functional, once it is predicted to gain under 4 meV more in the first or 8 meV in the second, and that gain is counted. One that runs out of steps may have up to 50 meV left. The size correction (after Kumagai and Oba) uses a static permittivity of 12.1 to 12.3 by axis.", "Only the nearest neighbours are listed, so longer bonds may be left out."], "caution": "Some of these results are doubtful; see the notes after them.", "values": {"host_band_gap_eV": 1.3, "stable_charges": [1, 0], "further_charges_may_be_stable": true, "transition_levels": [{"charges": "+1/0", "above_valence_band_eV": 0.85, "below_conduction_band_eV": 0.44}]}, "structure": {"cell": {"a": 5.4, "c": 10.849}, "sites": [["Be", "4a", 0, 0, 0], ["Ge", "4b", 0, 0, 0.5], ["As", "8d", 0.2217, 0.25, 0.125]], "relaxed_in": "r²SCAN", "starting_structure": "a calculated one from the Materials Project"}, "ground_state": {"method": "r²SCAN", "program": "our DFT code", "energy_above_hull_meV_per_atom": 0, "magnetic_order": "none"}, "notes_on_the_results": {"notes": ["VASP then ran HSE06 on three of the defect's structures and on the perfect cell, with the atoms held. Those are the states that were stable in r²SCAN or might become so, and the hybrid hasn't tested any other charge. The valence-band top is the perfect cell's highest level, moved by HSE06's own step from its k-point to the true top, and the gap of 1.3 eV is HSE06's by our DFT code. The step from the perfect cell's highest filled level to the valence-band top is 0.67 eV, by two HSE06 runs in our DFT code on r²SCAN's structures: the perfect supercell at its one k-point, and the crystal's own cell on a k-mesh. Having only one k-point shifts that level, usually downwards through the exact exchange, and counting the step from it cancels that error.", "A carrier is widely spread in the hybrid. In so small a cell its exchange with itself and the size correction then make its level too deep, so that isn't settled.", "A charge of −1 isn't counted, since its last carriers are probably the band's own, which only so small a cell holds near the defect.", "As the Fermi level rises through the gap, the defect's charge seems to go from +1 to 0, then −1. (+1/0) lies 0.85 eV above the valence-band top and 0.44 eV below the conduction-band bottom. (0/−1) isn't settled, and came out 1.18 eV above the valence-band top and 0.11 eV below the conduction-band bottom.", "Counting from the valence-band top, the study from r²SCAN's energies, in the same gap, has (+1/0) at 0.75 eV.", "At a charge of +1, it has 4 As at 2.45 Å, where Ge had 4 As at 2.43 Å. At a charge of 0, with one unpaired electron and 72% of the atoms' spin on five As, it has 4 As at 2.52 Å, where Ge had 4 As at 2.43 Å. At a charge of −1, it has 4 As at 2.57 Å, where Ge had 4 As at 2.43 Å.", "At a charge of −1 a carrier has a wide orbital, which in so small a cell gains up to 0.14 eV too much by exchange with itself, so it may be bound that much less.", "At a charge of −1 the extra electrons spread widely from each of the search's usual starting structures that settled in PBEsol, whose conduction band lies too low. So four distorted starting structures were relaxed again at a k-point where that band lies 0.44 eV higher. The lowest structure that kept those electrons localised wasn't the best at that charge back at the usual k-point. A DX centre isn't ruled out.", "The remaining notes are on the crystal's structure and ground state.", "At its size, the gap in r²SCAN is typically 20 to 40% too narrow, by our tests, and can be under half the real one."]}, "run_times": {"this_property": ["Our DFT code, r²SCAN single point (8 atoms, 75 k-points): 8 s on 4 vCPUs (AMD EPYC).", "Our DFT code, HSE06 single point with band energies (8 atoms, 5×5×5 k-mesh, bands at 4 k-points): 63 s on 16 vCPUs (AMD EPYC).", "Our DFT code, r²SCAN single point with band energies (8 atoms, 147 k-points, bands at 4 k-points): 8 s on 4 vCPUs (AMD EPYC).", "Our DFT code, r²SCAN DFPT Γ-point phonons, permittivity and Born charges with their ground state (8 atoms, 147 k-points, 8×8×8 k-mesh for the density and further k-points of its own for the field's response): 3.5 min on 4 vCPUs (Intel Xeon 6975P-C).", "pydefect, finite-size charge corrections, 11 runs: 2 s each on 4 vCPUs (Intel Xeon), summing to 22 s.", "Our DFT code, HSE06 single point of the perfect supercell for the step to the valence-band top (48 atoms, 1 k-point): 16 s on 16 vCPUs (Intel Xeon).", "Our DFT code, HSE06 single point with band edges for the step to the valence-band top (8 atoms, 125 k-points): 17 s on 16 vCPUs (Intel Xeon).", "Its runs, timed or not, include those on the perfect crystal, and the semilocal search for the defect's structures."]}}